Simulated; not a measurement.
{"formula": "Cs2SnSb", "space_group": "Pmc2_1", "property": "relaxed structure and formation energy", "method": {"name": "r²SCAN+rVV10", "program": "dft"}, "notes": ["A learned potential took the relaxation's first steps, and DFT finished it. No distortion of lower symmetry was looked for, except any that an order of spins or orbitals brings, so the crystal may be unstable against one.", "The values with spin–orbit coupling rest on a further run, with no atom moved. All the others leave it out.", "The hull is built from a list of measured and predicted phases of these elements, in the same method. Most of those were relaxed by a learned potential and then loosely by DFT, which in a few left the potential's cell as it was.", "A label such as Cs1 counts that element's sites, in the structure's order.", "The formation energy is relative to bcc Cs, grey Sn and rhombohedral Sb.", "Our list of phases has no other structure of this formula, so none was compared."], "caution": "Some of these results are doubtful; see the notes after them.", "values": {"formation_energy_eV_per_atom": -0.573, "energy_above_hull_meV_per_atom": 0, "cohesive_energy_eV_per_atom": 2.53, "band_gap_eV": 0.1, "gap_is_direct": false, "least_direct_gap_eV": 0.26, "density_g_per_cm3": 4.96, "volume_Å3_per_atom": 42.4, "magnetic_order": "none", "formation_energy_with_spin_orbit_eV_per_atom": -0.574, "band_gap_with_spin_orbit_eV": 0.11, "least_direct_gap_with_spin_orbit_eV": 0.29, "dimensions_of_bonding": 3, "is_polar": true, "nearest_neighbours_Å": {"Sn–Sb": 2.95, "Cs–Sb": 3.77}, "neighbours": {"Cs1": "4 Sb (1 at 3.77, 1 at 3.90 and 2 at 3.96 Å), 5 Cs (1 at 4.07, 2 at 4.20 and 2 at 4.23 Å) and 4 Sn (2 at 4.09 and 2 at 4.20 Å)", "Cs2": "4 Sb (1 at 3.87, 1 at 3.92 and 2 at 4.02 Å), 5 Cs (1 at 4.07, 2 at 4.14 and 2 at 4.16 Å) and 4 Sn (2 at 4.08 and 2 at 4.11 Å)", "Cs3": "4 Sb (1 at 3.78, 2 at 3.98 and 1 at 3.99 Å), 6 Cs at 4.03 to 4.67 Å and 4 Sn (2 at 4.16 and 2 at 4.39 Å)", "Cs4": "4 Sb (1 at 3.90, 2 at 3.93 and 1 at 4.06 Å), 6 Cs at 4.03 to 4.67 Å and 4 Sn (2 at 4.13 and 2 at 4.27 Å)", "Sn": "2 Sb at 2.95 Å, 2 Sn at 3.05 and 3.57 Å and 8 Cs at 4.08 to 4.39 Å", "Sb1 and Sb2": "2 Sn at 2.95 Å (62 to 74° apart) and 8 Cs at 3.77 to 4.06 Å"}, "lowest_mixture_of_other_formulas": [{"formula": "CsSb", "space_group": "P2_12_12_1", "share_of_atoms": 0.5, "formation_energy_eV_per_atom": -0.621, "structure_is_from": "the Materials Project"}, {"formula": "CsSn", "space_group": "I4_1/acd", "share_of_atoms": 0.5, "formation_energy_eV_per_atom": -0.445, "structure_is_from": "the Materials Project"}], "energy_above_that_mixture_meV_per_atom": -40}, "structure": {"cell": {"a": 6.615, "b": 7.294, "c": 14.059}, "sites": [["Cs", "2a", 0, 0.1086, 0], ["Cs", "2a", 0, 0.331, 0.3218], ["Cs", "2b", 0.5, 0.119, 0.1835], ["Cs", "2b", 0.5, 0.329, 0.8517], ["Sn", "4c", 0.2304, 0.3994, 0.589], ["Sb", "2a", 0, 0.1728, 0.7245], ["Sb", "2b", 0.5, 0.1835, 0.4651]], "relaxed_in": "r²SCAN+rVV10", "before_relaxation": {"source": "a guess, made by putting other elements into another crystal's structure, and relaxing or resizing it with learned potentials", "space_group": "Pmc2_1", "cell": {"a": 6.605, "b": 7.43, "c": 14.28}, "sites": [["Cs", "2a", 0, 0.1014, 0], ["Cs", "2a", 0, 0.331, 0.3202], ["Cs", "2b", 0.5, 0.1043, 0.1821], ["Cs", "2b", 0.5, 0.3298, 0.8576], ["Sn", "4c", 0.2328, 0.4007, 0.5889], ["Sb", "2a", 0, 0.1775, 0.7221], ["Sb", "2b", 0.5, 0.1877, 0.4649]]}}, "notes_on_the_results": {"notes": ["With a gap as narrow as this crystal's, r²SCAN+rVV10 can put the wrong valley lowest, as it does in Ge.", "No moments survive from a start with parallel spins.", "The band gap is indirect, from the zone-boundary point k = (0.5, 0, 0) to a point near k = (0.33, 0, 0). At their nearest, the two edges' k-points lie 0.16 Å⁻¹ apart. The least direct gap lies at the zone-boundary point k = (0.5, 0, 0). Here k is in the reciprocal axes of the conventional cell.", "Spin–orbit coupling changes the gap by at most a third, and on average narrows the direct gaps by under a third of the least one, so the bands are taken not to be inverted by it.", "In r²SCAN+rVV10, a gap as narrow as this crystal's is often half the real one, or less."], "on_the_method": {"known_error": "On compounds with a large volume per atom in our tests, it missed measured formation enthalpies by 0.06 eV per atom and volumes by 1.7% on average. Its competing phases and elements may have used any of our builds. Put on one zero, their energies agreed within 0.13 meV per atom in nine of ten, but about one magnetic run in fifty ended in another state."}}, "run_times": {"relaxation_and_ground_state": ["The learned potential PET-MAD, first guess at the structure, which DFT may not use (16 atoms): 7 s on 4 vCPUs (AMD EPYC).", "r²SCAN+rVV10 single point, 4 runs (16 atoms, 18 k-points): from 15 s (light settings) to 50 s (spin-polarised) on 4 vCPUs (Intel Xeon), summing to 1.8 min.", "r²SCAN+rVV10 relaxation, 2 runs (16 atoms): 34 s (64 k-points, 6 steps) and 41 s (24 k-points, 7 steps) on 16 vCPUs (Intel Xeon).", "r²SCAN+rVV10 single point with band energies, 2 runs (16 atoms, 48 k-points): 8 s (bands at 11 k-points) and 16 s (bands at 73 k-points) on 16 vCPUs (AMD EPYC).", "r²SCAN+rVV10+SOC single point with band energies, 2 runs (16 atoms, 18 k-points): 19 s (bands at 14 k-points) and 20 s (with a search for the band edges over many further k-points) on 16 vCPUs (AMD EPYC).", "Together these used 45 vCPU-minutes."]}}